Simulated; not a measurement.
{"formula": "Ag7TaS6", "space_group": "Pc", "property": "point defect", "of": {"defect": "F on S's site", "site": ["S", "2a", 0.9391, 0.2471, 0.3629]}, "method": {"name": "HSE06 supercell at one k-point, with the atoms held where r²SCAN left them after a search in PBEsol, and corrected for its size", "program": "VASP 6.6.1, with our DFT code for the band gap and the permittivities, and pydefect 0.10.1 for the correction"}, "notes": ["VASP then ran HSE06 on three of the defect's structures and on the perfect cell, with the atoms held. Those are the states that were stable in r²SCAN or might become so, and the hybrid hasn't tested any other charge. The valence-band top is the perfect cell's highest level, moved by r²SCAN's step from its k-point to the true top, and the gap of 1.7 eV is HSE06's by our DFT code. These values leave out spin–orbit coupling, which hardly changes the ground state's gap.", "Only the nearest neighbours are listed, so longer bonds may be left out.", "The remaining notes are on the crystal's structure and ground state.", "r²SCAN puts Cu's and Ag's filled d levels too high, so such a compound's gap is typically 0.6 to 1.1 eV too narrow, and can close."], "caution": "Some of these results are doubtful; see the notes after them.", "structure": {"cell": {"a": 7.75, "b": 7.264, "c": 13.249, "beta": 126.58}, "sites": [["Ag", "2a", 0, 0.0147, 0], ["Ag", "2a", 0.0302, 0.4277, 0.9606], ["Ag", "2a", 0.2802, 0.4695, 0.7588], ["Ag", "2a", 0.4436, 0.1406, 0.9361], ["Ag", "2a", 0.6183, 0.2134, 0.7972], ["Ag", "2a", 0.8293, 0.344, 0.5662], ["Ag", "2a", 0.9599, 0.0347, 0.1987], ["Ta", "2a", 0.5727, 0.2479, 0.2615], ["S", "2a", 0.4624, 0.2341, 0.3892], ["S", "2a", 0.4212, 0.0115, 0.1198], ["S", "2a", 0.443, 0.4931, 0.6381], ["S", "2a", 0.8188, 0.273, 0.0325], ["S", "2a", 0.9391, 0.2471, 0.3629], ["S", "2a", 1.0669, 0.2691, 0.7964]], "relaxed_in": "r²SCAN", "starting_structure": "a measured one from the Crystallography Open Database"}, "values": {"host_band_gap_eV": 1.69, "stable_charges": [1, -1], "further_charges_may_be_stable": true, "transition_levels": [{"charges": "+1/-1", "above_valence_band_eV": 1.63, "below_conduction_band_eV": 0.06}]}, "ground_state": {"method": "r²SCAN", "program": "our DFT code", "energy_above_hull_meV_per_atom": 8, "magnetic_order": "none"}, "notes_on_the_results": {"notes": ["Charges from +1 to −1 were calculated, in a supercell of 56 atoms whose images lie 10.6 Å apart. There, at one mean-value k-point, away from Γ, VASP relaxed 13 defect structures with PBEsol, and then, with r²SCAN, the best at each charge that the defect held. A relaxation stops, often at its first step in the second functional, once it is predicted to gain under 4 meV more in the first or 8 meV in the second, and that gain is counted. One that runs out of steps may have up to 50 meV left. The size correction (after Kumagai and Oba) uses a static permittivity taken as 12.2 to 17.5 by axis. In our DFT code's perturbation theory with r²SCAN a polar vibration is too near zero in frequency to fix the permittivity, and that vibration is taken as real and very soft. Of two sites it is on the one that is lowest at a charge of +1, by 0.10 eV in PBEsol. Its other charges were started only there, and on another site its levels may differ. Of the six sites that S has, only three were calculated.", "As the Fermi level rises through the gap, the defect's charge goes from +1 to −1. (+1/−1) lies 1.63 eV above the valence-band top and 0.06 eV below the conduction-band bottom. It takes more than one electron at once, but there the charge 0 lies 0.04 eV higher by a hydrogen-like estimate, so near that a negative U isn't shown.", "Counting from the valence-band top, the study from r²SCAN's energies, in the same gap, has (+1/−1) at 1.54 eV.", "At a charge of +1, it has 1 Ta at 1.89 Å, where S had 1 Ta at 2.31 Å and 3 Ag at 2.47 to 2.75 Å (of which 3 Ag are now 2.97 to 3.52 Å away), and lies 0.4 Å off the site, and 2 Ag atoms have moved 0.8 to 1.1 Å away from the defect's site. At a charge of −1, it has 1 Ta at 1.99 Å and 2 Ag at 2.47 to 2.61 Å, where S had 1 Ta at 2.31 Å and 3 Ag at 2.47 to 2.75 Å (of which 1 Ag is now 2.80 Å away), and lies 1.1 Å off the site, and 2 Ag atoms have moved 0.7 Å towards the defect's site.", "It didn't settle on every site, so a lower one may have been missed.", "The level (+1/−1) lies so near the conduction-band bottom that the charge −1 may not be stable.", "The remaining notes are on the crystal's structure and ground state.", "The crystal's relaxation moved far from the starting structure.", "Learned potentials relaxed some other structures of this formula and put them higher, and DFT didn't calculate them, so one may still be lower."], "on_the_method": {"known_error": "Twenty donors' levels were 0.13 eV from measured ones on average, but the eight deeper than 0.1 eV were 0.3 off and the worst 1.2."}}, "run_times": {"this_property": ["Our DFT code, r²SCAN single point (28 atoms, 18 k-points): 32 s on 4 vCPUs (AMD EPYC).", "Our DFT code, HSE06 single point with band energies (28 atoms, 24 k-points, bands at 3 k-points): 7.0 min on 32 vCPUs (AMD EPYC).", "Our DFT code, r²SCAN single point with band energies (28 atoms, 32 k-points, bands at 4 k-points): 16 s on 16 vCPUs (AMD EPYC).", "Our DFT code, r²SCAN DFPT Γ-point phonons, permittivity and Born charges with their ground state (28 atoms, 36 k-points, further k-points of its own for the field's response): 8.7 min on 16 vCPUs (AMD EPYC).", "Our DFT code, r²SCAN DFPT Γ-point phonons with their ground state (28 atoms, 150 k-points): 22 min on 16 vCPUs (AMD EPYC).", "pydefect, finite-size charge corrections, 15 runs: 1 to 4 s each on 4 vCPUs (AMD EPYC), summing to 43 s.", "Its runs, timed or not, include those on the perfect crystal, and the semilocal search for the defect's structures."]}}